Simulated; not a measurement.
{"series": "Ag in place of Zn at the dislocations of ZnTe", "what_changes": "the dislocation", "about": "These values are gathered from the members' own records, and the series may have further members that aren't given here. A pair of members is compared in the methods that have both. The methods disagree on it if two put it in opposite orders, each by more than any stated margin, and it's otherwise too close to tell if one is within that margin. Signs are counted likewise. A percentage is null where the mean size is within the margin. Agreement between methods doesn't show that they're right.", "quantities": [{"quantity": "the binding energy at the best place found, with the Fermi level at mid-gap unless a note says otherwise, in eV (positive for attraction)", "methods_and_checks": ["Plane-wave PAW DFT, on periodic arrays of dislocations 1 to 4 nm apart. r²SCAN relaxed the structures, and the other methods are single points. This kind of calculation missed its small check against measurements. In Si, r²SCAN binds neutral O 44% and neutral B 90% more strongly than measured, and neutral Au 53% more weakly, though measurements average over sites. A weaker check of sites, mostly against images of nitride alloys, passed with 9 of 10: in eight cases in GaN, AlN and diamond (four from one experiment) r²SCAN puts the solute on the observed side of the core, as its size alone would, and in GaN it picks the dislocation that gathers more Al, but not the one that gathers more Mg. Binding energies in other hosts, and the charge levels, are unchecked."], "members": [{"member": "30° Shockley partial (Te core)", "note": "Its charge is −1 at the core and −1 in the perfect crystal. Its record lists doubts.", "r²SCAN": 0.02, "HSE06": -0.01, "dielectric-dependent r²SCAN hybrid": 0.01}, {"member": "30° Shockley partial (Zn core)", "note": "Its charge is −1 at the core and −1 in the perfect crystal. Its record lists doubts."}, {"member": "perfect screw dislocation (glide set)", "note": "Its charge is −1 at the core and −1 in the perfect crystal.", "r²SCAN": 0.33, "HSE06": 0.31, "dielectric-dependent r²SCAN hybrid": 0.31}]}]}